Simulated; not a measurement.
{"step": "RhCl2* + H* → RhCl* + HCl*", "face": "Rh(111)", "about": "Part of a network of reactions for the thermal atomic layer deposition of Rh on itself. The slab was cut from the crystal at rev-vdW-DF2's lattice (a = 3.811 Å), and is 6.6 Å thick, with its lowest 50% of atoms held. In rev-vdW-DF2's tests of this slab with Cl, CO and an adatom, a finer k-mesh than the energies' moved an energy of adsorption by up to 0.01 eV (0.6%), a wider cell (where the site was the same) by 0.04 eV (2.1%), and more held layers by 0.06 eV (3.0%), where the percentages are of those energies' mean size. The clean slab has no moment in rev-vdW-DF2, but r²SCAN+rVV10 has a magnetic state that is 3 meV an atom lower, which isn't used.", "method": "Plane-wave PAW DFT in our DFT code. rev-vdW-DF2 made the structures and vibrations, from starts that learned potentials proposed, and r²SCAN+rVV10, optB88-vdW and RPBE are single points on those structures. optB88-vdW is close kin to rev-vdW-DF2, so their agreement shows little, and RPBE has no dispersion, so it binds large fragments too weakly. A star marks what is adsorbed. Each fragment is alone in its cell on a clean face, where a film that grows is crowded and rough. Energies are electronic, with no zero-point energy unless they say so. The slab is Rh64, with its lowest 32 atoms held, in a cell of 1.01 nm² by 25 Å, with a dipole correction. Its k-mesh is 2×2 shifted for structures and 3×3 shifted for energies, which are extrapolated from a Gaussian smearing of 0.2 eV. Each energy had a search for lower electronic states. rev-vdW-DF2's also tested for a magnet, and the other methods have spin only where it found one. Wavenumbers are with the slab held still, so by the reduced mass the stretch of a bond to one of its atoms is too low, by up to about half where that atom is much the lighter. Reactants and products are each at their lowest found, and apart, from runs that aren't among those timed here. Atoms count as bonded within 1.22 times the sum of their covalent radii plus 0.1 Å, and hollows of different stacking aren't told apart.", "search": "The learned potential PET-MAD began 36 scans and 80 guesses with the bonds half made, and refined the lowest, which it also tried at 24 other places. Another learned potential climbed from 32 copies of the lowest tops. DFT tried 2 of the lowest paths, and a lower one may exist. Moves between sites and conformers are taken to be faster than the step. One calculator jumped between all these structures, which is the likely cause of any warning on its trajectory's energy.", "known_errors": ["Against 15 barriers of small molecules on Ru, Rh, Ir and NiAl, derived from measurements (three are those of functionals that match molecular beams, one of them RPBE), the mean absolute error was 0.41 eV (46% of the mean size) in rev-vdW-DF2, 0.50 (55%) in r²SCAN+rVV10, 0.35 (39%) in optB88-vdW and 0.16 (18%) in RPBE. On average rev-vdW-DF2 put the 7 from the gas 0.56 eV (77%) too low, the 5 splittings on the surface 0.29 eV (31%) too low and the 3 recombinations 0.28 eV (22%) too high. In rev-vdW-DF2, 29 differences between them of over 0.2 eV (0.87 on average) were 58% off, and 86% had the right sign. So rev-vdW-DF2 missed our pass mark (0.2 eV and 25%, with differences under 50% off and 85% right in sign). RPBE met it. Trends between faces are barely tested. No measured case had a halogen, a precursor or a large ligand, or was on Mo or a silicide.", "In all 26 whole reactions that were checked against tabulated enthalpies (of metal halides, carbonyls and RuO₄), all four methods put the way from the gaseous precursor to the film too far uphill, by a mean 1.6 to 1.9 eV a molecule (47% to 57% of the mean size). Their spread doesn't show this error, and how it's shared among the steps is unknown.", "A random 162 steps were searched again on PET-MAD alone, about three times as hard and from another seed. In rev-vdW-DF2 its top was over 0.1 eV lower (about 14% of a typical barrier) in 24, and that much higher in 11. Only 10 of the lower ones were converged saddles that lead to the products, and those were at most 0.5 eV lower.", "As a test of the program alone, VASP made r²SCAN+rVV10 single points on the same structures for 1099 steps of smaller fragments without spin. Its barriers differed from our DFT code's by a mean 0.004 eV (0.6% of their mean size), and by at most 0.03."], "outcome": "On the lowest proposed path DFT couldn't converge this step's saddle, so the barrier is only an estimate, which may be too high or too low. The top is no stationary point: DFT relaxed it with its reacting coordinates held where PET-MAD's path was highest, and with springs on any other bond within the adsorbate that was about to part. ", "reaction_energy_eV": {"rev-vdW-DF2": 1.69, "r²SCAN+rVV10": 1.89, "optB88-vdW": 1.62, "RPBE": 1.46, "range": "0.43 eV, 26% of their mean size (0.27 eV without RPBE)", "signs": "agree"}, "in_rev-vdW-DF2": {"apart": {"RhCl2*": "Rh to 3 Rh; Cl to 2 Rh; Cl to 1 Rh", "H*": "H to 3 Rh", "RhCl*": "Rh to 3 Rh; Cl to 1 Rh", "HCl*": "Cl to 1 Rh"}, "at_the_top": {"bonds_to_the_slab_Å": {"Rh1–Rh(s)": [2.44, 2.44, 2.62], "Cl2–Rh(s)": [2.41]}, "own_bonds_Å": {"Rh1–Cl2": 2.36, "Cl3–H4": 1.33}, "bader_charge_e": -0.27, "bader_charges_e": {"Rh1": 0.21, "Cl2": -0.39, "Cl3": -0.33, "H4": 0.24}, "work_function_eV": {"clean": 5.43, "with_it": 5.59}, "d_band_centre_of_the_bonded_atoms_when_clean_eV": -1.77, "largest_move_of_a_slab_atom_Å": 0.1, "wavenumbers_cm-1": "29i 9 56 63 71 97 143 169 182 229 233 2245", "structure_Å": "Rh1 0.00 0.00 1.90; Cl2 -1.99 1.14 2.44; Cl3 3.38 -2.37 3.34; H4 3.72 -2.19 2.06; Rh(s) -1.18 -0.97 -0.01; Rh(s) 1.62 -0.93 0.06; Rh(s) 0.25 1.51 0.00; Rh(s) -2.49 1.44 0.10"}}, "notes": ["In RPBE the top lies below the reactants or the products, so the barrier is only the rise to the higher of those."], "run_times": ["a search for a fragment's poses with the learned potential PET-MAD (67 atoms): 296 s on 16 vCPUs (AMD EPYC).", "a search for a step's saddles with the learned potential PET-MAD (68 atoms): 2,636 s on 16 vCPUs (AMD EPYC).", "rev-vdW-DF2 search for a saddle and its ends in our DFT code, with the learned potential PET-MAD choosing the steps (68 atoms): 3,375 s on 16 vCPUs (AMD EPYC).", "rev-vdW-DF2 relaxation of a slab in our DFT code (64 atoms): 27 s on 16 vCPUs (AMD EPYC).", "rev-vdW-DF2 single point on a slab in our DFT code, with a search for lower electronic states, 3 runs (64 to 68 atoms): 18 to 453 s each on 16 vCPUs (AMD EPYC).", "r²SCAN+rVV10 single point on a slab in our DFT code, with a search for lower electronic states, 2 runs (64 to 68 atoms): 101 to 228 s each on 16 vCPUs (AMD EPYC).", "optB88-vdW single point on a slab in our DFT code, with a search for lower electronic states, 2 runs (64 to 68 atoms): 40 to 53 s each on 16 vCPUs (AMD EPYC).", "RPBE single point on a slab in our DFT code, with a search for lower electronic states, 2 runs (64 to 68 atoms): 29 to 65 s each on 16 vCPUs (AMD EPYC).", "searches for saddles and their ends with a learned potential, and not DFT (68 atoms): 29 s on one shared H100.", "rev-vdW-DF2 force constants of an adsorbate by finite differences in our DFT code (68 atoms): 457 s on 16 vCPUs (AMD EPYC)."]}